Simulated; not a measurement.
{"formula": "SrBi2Ta2O9", "space_group": "Cmc2_1", "property": "lattice thermal conductivity", "of": {"temperature_K": 600}, "method": {"name": "the phonons' Boltzmann equation with three-phonon, four-phonon and isotope scattering, and wave-like tunnelling between branches, on forces from r²SCAN", "program": "The DFT code, phono3py 4.13 and FourPhonon 1.3, with our own scripts for the force constants", "known_error": "In our tests near 300 K, some in PBEsol, crystals that were too anharmonic for this method or had imaginary modes came out at 0.3 to 4 times the measured value."}, "notes": ["Wavevectors q are in the reciprocal axes of the conventional cell.", "The vibrations are calculated without spin–orbit coupling, which can shift them with such heavy atoms."], "caution": "Some of these results are doubtful; see the notes after them.", "values": {"conductivity_W_per_m_K": null}, "structure": {"cell": {"a": 25.135, "b": 5.552, "c": 5.558}, "sites": [["Sr", "4a", 0, 0.2479, 0], ["Bi", "8b", 0.1999, 0.2819, 0.0868], ["Ta", "8b", 0.0833, 0.2521, 0.497], ["O", "4a", 0, 0.2068, 0.4828], ["O", "8b", 0.0675, 0.491, 0.7453], ["O", "8b", 0.0836, 0.0133, 0.2252], ["O", "8b", 0.1567, 0.3169, 0.4772], ["O", "8b", 0.2502, 0.0203, 0.2955]], "relaxed_in": "r²SCAN", "starting_structure": "a measured one from the Crystallography Open Database"}, "ground_state": {"method": "r²SCAN", "program": "dft", "energy_above_hull_meV_per_atom": 0, "magnetic_order": "none"}, "notes_on_the_results": {"notes": ["The conductivity isn't settled, since at 600 K the calculated widths of its phonons are on average 11.4% of their frequencies, and we trust this perturbation theory only up to 8%. The fitted force constants give no imaginary phonon.", "The solution itself came to 1.40 W/(m K), as a mean over directions. That and the figures below may be far off, and count as no values. In our tests, crystals that were too anharmonic mostly came out at 0.4 to 0.9 times their measured conductivities, but CuI at 4 times. The force constants were fitted to the forces in 70 randomly displaced supercells, with Born charges found by perturbation theory with r²SCAN.", "By direction, the solution came to 0.87 W/(m K) along a, 1.64 along b and 1.68 along c.", "The heat capacity is 2.80 MJ/(m³ K). In displacements as large as classical thermal motion's, the cubic forces are 21% of the harmonic ones. The strongest bonds set that figure, which says little of a loosely held atom. Over all the modes, most of which carry little heat, the phonons' widths are on average 11.4% of their frequencies. Four-phonon collisions make 21% of the scattering of those that carry the heat.", "Half of the heat is carried by phonons below 156 cm⁻¹, and nine tenths below 605, in a spectrum that reaches 920. Half is carried by free paths of over 0.56 nm, in modes that hold 10% of the heat capacity. Half is carried by phonons that are faster than 1.9 km/s, and half by those that live longer than 0.32 ps. These medians follow whichever modes still carry the heat, so more scattering can raise them.", "By frequency, in steps of 100 cm⁻¹ from zero, the shares of the heat are 32, 23, 13, 11, 6, 4, 4, 2 and 5%. By branch, counted from the lowest at each wavevector, the first 6 carry 8, 5, 5, 0, 1 and 1%, and the other 78 together 79%.", "These are the 8 modes with the largest shares of the heat on this mesh of 150 wavevectors, each with its number of equivalent wavevectors, its frequency, speed and lifetime, and their joint share: branch 3 at q = (1/3, 0, 0), ×2, 15 cm⁻¹, 3.1 km/s, 12 ps, 2.0%; branch 2 at q = (1/3, 0, 0), ×2, 12 cm⁻¹, 2.5 km/s, 15 ps, 1.7%; branch 1 at q = (1/3, 1/5, 0), ×4, 29 cm⁻¹, 1.9 km/s, 3.1 ps, 1.4%; branch 1 at q = (1/3, 0, 0), ×2, 11 cm⁻¹, 2.7 km/s, 10 ps, 1.3%; branch 1 at q = (1/3, 0, 1/5), ×4, 30 cm⁻¹, 1.9 km/s, 2.5 ps, 1.1%; branch 15 at q = (1/3, 2/5, 2/5), ×8, 114 cm⁻¹, 3.2 km/s, 0.77 ps, 1.0%; branch 1 at q = (0, 1/5, 0), ×2, 30 cm⁻¹, 2.0 km/s, 3.4 ps, 0.9%; branch 15 at q = (2/3, 2/5, 2/5), ×8, 114 cm⁻¹, 3.0 km/s, 0.71 ps, 0.8%. The modes nearest Γ also stand for the longer waves that the mesh misses, so their shares, and those of the lowest frequencies, depend on the mesh. The four-phonon rates are sampled at random, so the lifetime and share of a mode that is scattered mostly that way can be far off.", "It would be 11% higher without four-phonon scattering, the same with one isotope of each element, and the same by relaxation times, which treat every collision as resisting the flow. Tunnelling between modes gives 66% of it, or 0.93 W/(m K), which is left out of the shares of the heat above. Tunnelling isn't calculated again for any figure in grains, with one isotope or without four-phonon scattering. In grains of 100 nm, whose walls scatter every phonon, it is 1.39 W/(m K), or 99% as much.", "At 600 K its phonons are strongly damped. Heat then also shifts their frequencies, which is left out, and can change the value by a third or more.", "A separate calculation of its harmonic spectrum, by frozen waves, found no imaginary mode at its own wavevectors.", "The remaining notes are on the crystal's structure and ground state.", "Without spin–orbit coupling, a wide gap in r²SCAN of an oxide of Bi is typically within about 10% of the measured edge of absorption."]}, "run_times": {"this_property": ["Drawing of randomly displaced supercells: 3 s on 4 vCPUs (AMD EPYC).", "r²SCAN single point, 68 runs: from 10 s (84 atoms, 3 k-points) to 3.1 min (140 atoms, 2×2×2 k-mesh) on 16 vCPUs, summing to 38 min.", "r²SCAN single point, 6 runs (84 atoms, 2 k-points): 53 to 68 s each on 4 vCPUs (AMD EPYC), summing to 6.2 min.", "r²SCAN DFPT permittivity and Born charges with their ground state (28 atoms, 48 k-points, 96-point k-mesh for the field's response in a reduced basis): 5.9 min on 16 vCPUs (AMD EPYC).", "phono3py and FourPhonon, phonon Boltzmann transport with three-phonon scattering and randomly sampled four-phonon processes, after a fit of force constants to given forces (28 atoms, 150 three-phonon q-points): 12 min on 16 vCPUs (AMD EPYC).", "Together these used 15 vCPU-hours."]}}